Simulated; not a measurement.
{"formula": "AgGaCl4", "space_group": "P-42c", "property": "band gap", "method": {"name": "HSE06, without phonons or spin–orbit coupling, but for the values that name the coupling", "program": "dft"}, "structure": {"cell": {"a": 5.471, "c": 11.029}, "sites": [["Ag", "2e", 0, 0, 0], ["Ga", "2b", 0.5, 0, 0.25], ["Cl", "8n", 0.2479, 0.282, 0.6378]], "relaxed_in": "r²SCAN+rVV10", "starting_structure": "a guess, made by putting other elements into another crystal's structure, and relaxing or resizing it with learned potentials"}, "values": {"band_gap_eV": 4.64, "gap_type": "direct", "valence_top_at": "Γ", "conduction_bottom_at": "Γ", "least_direct_gap_eV": 4.64, "band_gap_with_spin_orbit_eV": 4.55}, "ground_state": {"method": "r²SCAN+rVV10", "program": "dft", "energy_above_hull_meV_per_atom": 25, "band_gap_eV": 3.54, "magnetic_order": "none"}, "notes_on_the_results": {"notes": ["The gap with spin–orbit coupling is HSE06's, less the 0.09 eV that the coupling takes from the gap in r²SCAN on this structure.", "The remaining notes are on the crystal's structure and ground state.", "The crystal lies 25 meV per atom above another structure of this formula, one built by analogy with a form of LiGaCl₄, in space group P2_1/c."], "on_the_method": {"known_error": "In our tests on ten ionic halides to which it gave 4 to 6 eV, HSE06 was 1.1 to 2.6 eV narrower than the measured band gap."}}, "run_times": {"this_property": ["HSE06 single point with band energies (12 atoms, 16 k-points, bands at 3 k-points): 28 s on 16 vCPUs (Intel Xeon).", "r²SCAN single point, 2 runs (12 atoms): 14 s (32 k-points) and 26 s (128 k-points) on 4 vCPUs (Intel Xeon).", "r²SCAN single point with band energies, 2 runs (12 atoms, 32 k-points): 16 s (bands at 13 k-points) and 42 s (bands at 43 k-points) on 4 vCPUs (Intel Xeon).", "r²SCAN+SOC single point with band energies (12 atoms, 32 k-points, with a search for the band edges over many further k-points): 54 s on 16 vCPUs (Intel Xeon).", "Together these used 28 vCPU-minutes.", "Of these, the runs added for a study of the band edges with spin–orbit coupling (methods run: r²SCAN, r²SCAN+SOC) used 21 vCPU-minutes.", "A calculation may also rest on runs that weren't added for it."]}}